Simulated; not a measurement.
{"formula": "BiVO(PO4)", "space_group": "P-1", "property": "dielectric response", "method": {"name": "r²SCAN+U (U = 1 eV on V) finite displacements for the vibrations and the Born charges, by forces and Berry phases, and HSE06 perturbation theory for the electronic permittivity, at 0 K, in its magnetic order", "program": "dft", "known_error": "In our tests of this method on magnetic insulators in which HSE06 gave a value, most of them with a U, the electronic permittivity was typically 5% from the measured one (12 crystals, whose mean errors reached 10%), and the static one typically 7% (15, many measured at room temperature, whose mean errors reached 21%)."}, "notes": ["Perturbation theory here doesn't take r²SCAN with spin, so the electronic permittivity is HSE06's, on the same structure.", "The indices and the reflectance, at normal incidence, hold well below the gap and above the vibrations, and the polarisability is by Clausius and Mossotti's relation. A single permittivity is a mean over directions, and the single index and the reflectance follow from the mean electronic permittivity. The principal indices are listed lowest first, and the birefringence is their spread.", "Tensors have x along a and y in the plane of a and b, and a Born tensor is that of the atom at its site's listed position, with a row for each direction of the field. An element's sites are numbered in the structure's order.", "The listed frequencies are harmonic, at Γ and transverse, with each degenerate set given once. Stability away from Γ wasn't calculated.", "The values leave out spin–orbit coupling.", "The remaining notes are on the crystal's structure and ground state.", "In our tests on oxides, the gap in r²SCAN with a U missed measured ones by 0.5 eV on average, and was about as often too wide as too narrow.", "With spin–orbit coupling a gap in r²SCAN+U is usually too narrow, so it needn't be nearer the real one than the gap without.", "r²SCAN+U can choose the wrong magnetic order, or give one to a crystal that really has none."], "caution": "Some of these results are doubtful; see the notes after them.", "structure": {"cell": {"a": 5.34, "b": 6.65, "c": 6.715, "alpha": 110.56, "beta": 106.6, "gamma": 98.07}, "sites": [["Bi", "2i", 0.1093, 0.2748, 0.0474], ["V", "2i", 0.3279, 0.863, 0.7292], ["P", "2i", 0.3383, 0.3198, 0.6181], ["O", "2i", 0.1058, 0.2754, 0.3952], ["O", "2i", 0.2384, 0.168, 0.7249], ["O", "2i", 0.262, 0.9973, 0.0456], ["O", "2i", 0.4022, 0.7215, 0.4199], ["O", "2i", 0.4004, 0.5683, 0.7859]], "relaxed_in": "r²SCAN+U (U = 1 eV on V)", "starting_structure": "a calculated one from the Open Quantum Materials Database"}, "values": {"static_permittivity": 11.9, "electronic_permittivity": 3.98, "ionic_permittivity": 7.9, "refractive_index": 2.0, "principal_refractive_indices": [1.947, 2.005, 2.035], "birefringence": 0.088, "reflectance_below_the_gap": 0.111, "electronic_polarisability_Å3_per_formula_unit": 12.3, "static_permittivity_tensor": [[11.7, 4.2, -0.6], [4.2, 11.7, 0.5], [-0.6, 0.5, 12.2]], "electronic_permittivity_tensor": [[4.04, 0.07, -0.05], [0.07, 4.1, 0.04], [-0.05, 0.04, 3.81]], "born_charges_e": [{"site": "Bi", "mean": 4.01, "tensor": [[3.97, 0.77, -0.26], [1.1, 4.01, 0.05], [-0.34, 0.2, 4.06]]}, {"site": "V", "mean": 1.99, "tensor": [[2.31, -0.35, -0.08], [-0.33, 1.77, 0.21], [-0.04, 0.16, 1.91]]}, {"site": "P", "mean": 3.98, "tensor": [[3.32, 0.82, 0.23], [0.16, 4.12, 0.04], [0.3, -0.55, 4.5]]}, {"site": "O1", "mean": -2.08, "tensor": [[-1.74, -0.22, -0.49], [-0.14, -1.21, 0.37], [-0.72, 0.64, -3.31]]}, {"site": "O2", "mean": -2.05, "tensor": [[-1.56, -0.63, 0.81], [-0.46, -2.41, 0.76], [0.89, 0.92, -2.18]]}, {"site": "O3", "mean": -1.98, "tensor": [[-2.09, -0.14, -0.2], [-0.22, -2.57, -0.35], [-0.16, -0.53, -1.27]]}, {"site": "O4", "mean": -1.85, "tensor": [[-2.29, 0.06, 0.35], [0.02, -1.36, -0.31], [0.35, -0.08, -1.89]]}, {"site": "O5", "mean": -2.03, "tensor": [[-1.92, -0.31, -0.35], [-0.13, -2.36, -0.77], [-0.29, -0.76, -1.81]]}], "infrared_active_frequencies_cm-1": [108, 125, 148, 204, 229, 233, 276, 287, 330, 380, 416, 443, 466, 511, 542, 565, 584, 936, 976, 983, 1069], "permittivity_that_each_adds": [1.84, 1.71, 1.08, 0.09, 0.43, 0.27, 0.21, 0.22, 0.19, 0.23, 0.18, 0.12, 0.19, 0.25, 0.11, 0.12, 0.07, 0.03, 0.25, 0.19, 0.12], "other_optical_frequencies_cm-1": [66, 88, 135, 145, 162, 175, 204, 216, 238, 261, 300, 330, 373, 407, 455, 465, 556, 571, 580, 593, 934, 968, 972, 1067], "highest_polar_longitudinal_frequency_cm-1": 1123}, "ground_state": {"method": "r²SCAN+U", "program": "dft", "energy_above_hull_meV_per_atom": 67, "magnetic_order": "antiferromagnetic"}, "notes_on_the_results": {"notes": ["Of the 7.90 that the ions add to the mean permittivity, 1.84 comes from the vibration at 108 cm⁻¹ (kinetic energy 40% Bi, 34% O, 15% V and 11% P), 1.71 from that at 125 cm⁻¹ (37% Bi, 33% O and 23% V) and 1.08 from that at 148 cm⁻¹ (42% O, 35% Bi and 16% P). The polar vibrations' mean frequency, weighted by what each adds and taken over inverse squares, is 151 cm⁻¹.", "The lowest optical vibration's kinetic energy is 91% Bi, and the highest one's 59% O and 41% P.", "Where the gap without exact exchange is narrow or closed, as it is here, HSE06's electronic permittivity can be far off.", "The structure's symmetry forbids piezoelectricity.", "For comparison, the crystal was relaxed again and calculated wholly in PBEsol, with a U of 2.4 eV on V. Its volume there is 0.7% smaller. Its gap on the k-mesh is then 1.30 eV. That gives a mean electronic permittivity of 4.87 and a static one of 12.8, with the lowest vibration at 66 cm⁻¹. That relaxation, and any run in PBEsol with phonons or Berry phases, count in this record's times, but not in its values."]}, "run_times": {"this_property": ["r²SCAN+U finite-difference Γ-point phonons with their ground state (16 atoms, 120 k-points, spin-polarised): 35 min on 16 vCPUs (Intel Xeon).", "r²SCAN+U single point with Berry-phase polarisation, 49 runs (16 atoms, 252 k-points, spin-polarised): 22 to 87 s each on 16 vCPUs, summing to 36 min.", "HSE06 single point (16 atoms, 36 k-points, spin-polarised): 31 s on 16 vCPUs (AMD EPYC).", "HSE06 DFPT permittivity and Born charges with their ground state (16 atoms, 36 k-points, further k-points of its own for the field's response, spin-polarised): 3.3 min on 32 vCPUs (AMD EPYC).", "PBEsol+U single point (16 atoms, 48 k-points, spin-polarised): 49 s on 4 vCPUs (Intel Xeon).", "PBEsol+U single point (16 atoms, 200 k-points, spin-polarised): 44 s on 16 vCPUs (Intel Xeon).", "PBEsol+U relaxation (16 atoms, 48 k-points, spin-polarised, 7 steps): 21 s on 16 vCPUs (Intel Xeon).", "PBEsol+U single point with band energies, 3 runs (16 atoms, 200 k-points, spin-polarised): from 41 s (bands at 54 k-points) to 89 s (bands at 150 k-points) on 16 vCPUs (Intel Xeon), summing to 2.9 min.", "PBEsol+U DFPT Γ-point phonons, permittivity and Born charges with their ground state (16 atoms, 120 k-points, further k-points of its own for the field's response, spin-polarised): 5.3 min on 16 vCPUs (Intel Xeon).", "Together these used 23 vCPU-hours."]}}